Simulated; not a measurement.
{"formula": "YScSbTe", "space_group": "R3m", "property": "orbital make-up of the electronic states", "method": {"name": "r²SCAN+rVV10, with Löwdin's projections of the states", "program": "our DFT code", "known_error": "In our tests on 61 crystals, our DFT code and VASP agreed within 0.05 eV on a centre and 1 point on a share nine times in ten, but another choice of orbitals often changes a share by 10 to 60% of itself, and typically moves a centre by 0.1 eV, or by 0.3 for an early metal's d and 0.7 for a metal's p."}, "notes": ["Our DFT code projects the states on free atoms' orbitals, made orthogonal by Löwdin's method, and our own script averages over energy, so counts and shares are approximate.", "A shell's centre is the mean energy of the middle 80% of its filled states, over all its element's atoms, and its marks are the means around their 10% and 90% points. Its count includes its share of the bonds, so a formally empty shell has one too.", "Energies are from the Fermi level, and states are counted down to −17 eV. A shell may have gaps between its marks, so its centre is a mean and needn't be a level. Weight in a distant band can pull a mark far out, and the centre too.", "Densities of states are of both spins, and are converged to about 5%, except beside narrow peaks and in dips. Those at the Fermi level are averaged over about 0.1 eV, so beside a steep edge they take in its tail.", "The rest of the states lies in shells that aren't named, such as most elements' outer s, or in no orbital, as between the atoms. Most metals' empty p shells aren't projected on, so their neighbours' counts and shares take in part of that weight.", "The d shells of Y and Sc are wide enough to take in part of the neighbours' states, so their weight in the filled states and at the Fermi level can be too high.", "These states are calculated without spin–orbit coupling, which would split Sb 5p and Te 5p."], "caution": "The crystal's structure or ground state is in some doubt; see the notes after the results.", "structure": {"cell": {"a": 4.164, "c": 21.929}, "sites": [["Y", "3a", 0, 0, 0], ["Sc", "3a", 0, 0, 0.1771], ["Sb", "3a", 0, 0, 0.5811], ["Te", "3a", 0, 0, 0.7605]], "relaxed_in": "r²SCAN+rVV10", "starting_structure": "a calculated one from the Alexandria database"}, "values": {"filled_shells": {"Y 4d": {"electrons_per_atom": 2.2, "centre_eV": -2.67, "lower_mark_eV": null, "upper_mark_eV": -0.2}, "Sc 3d": {"electrons_per_atom": 1.8, "centre_eV": -2.63, "lower_mark_eV": -6.6, "upper_mark_eV": -0.3}, "Sb 5s": {"electrons_per_atom": 1.5, "centre_eV": -9.75, "lower_mark_eV": -10.2, "upper_mark_eV": -8.6}, "Sb 5p": {"electrons_per_atom": 3.9, "centre_eV": -2.83, "lower_mark_eV": -4.6, "upper_mark_eV": -1.7}, "Te 5s": {"electrons_per_atom": 1.7, "centre_eV": -12.18, "lower_mark_eV": -12.6, "upper_mark_eV": -11.3}, "Te 5p": {"electrons_per_atom": 4.6, "centre_eV": -3.83, "lower_mark_eV": -5.1, "upper_mark_eV": -2.4}}, "states_at_the_fermi_level_per_eV_per_atom": 0.5, "mean_states_per_eV_per_atom_in_ranges_from_the_fermi_level": {"−1.5 to 0 eV": 0.23, "−0.3 to 0 eV": 0.47, "0 to 0.3 eV": 0.48, "0 to 1.5 eV": 0.77}, "shares_at_the_fermi_level_percent": {"Y 4d": 51, "Sc 3d": 34, "Sb 5p": 3, "Te 5p": 3, "the rest": 10}, "states_at_the_fermi_level_per_eV_per_atom_of_its_element": {"Y 4d": 1.02, "Sc 3d": 0.67, "Sb 5s": 0.004, "Sb 5p": 0.055, "Te 5s": 0.004, "Te 5p": 0.052}}, "ground_state": {"method": "r²SCAN+rVV10", "program": "our DFT code", "energy_above_hull_meV_per_atom": 69, "magnetic_order": "ferromagnetic", "kind_of_order_is_decided_in_this_method": false}, "notes_on_the_results": {"notes": ["Part of Y 4d lies far down, among the s bands, which pull its lower mark down to −8.0 eV, so that isn't given as a value.", "Within 1.5 eV of the Fermi level the density of states, per eV and atom and averaged over about 0.1 eV, is highest (1.41) at the upper end of that range. Within 1.5 eV of the Fermi level it is lowest (0.038) at −0.90 eV.", "The remaining notes are on the crystal's structure and ground state.", "The magnetic order is undecided, since the lowest states are too close to rank with confidence. DFT often gives a metal weak moments that the real one lacks, so this one's may not be real."]}, "run_times": {"this_property": ["Our DFT code, r²SCAN+rVV10 single point with density of states, 4 runs (4 atoms, 18×18×18 k-mesh for the density of states, spin-polarised): from 56 s (10×10×10 k-mesh) to 3.0 min (15×15×15 k-mesh) on 16 vCPUs (AMD EPYC), summing to 7.0 min."]}}